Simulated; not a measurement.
{"subject": "a clean grain boundary", "material": "W (bcc)", "boundary": "Σ15 (5-12)[11-2] symmetric tilt boundary", "method": "Plane-wave PAW DFT in our DFT code, at 0 K, without vibrations or spin–orbit coupling. The cell is a periodic bicrystal of 44 atoms, with two equivalent boundaries about 13 Å apart. r²SCAN relaxed its atoms (to 0.01 eV/Å, from a shaken start in place of the program's test for saddles) and its third vector, with the other two held at r²SCAN's bulk lattice. The boundary's energy is the bicrystal's excess over the perfect crystal, on the same k-points in the plane. The work of separation is the energy to part one boundary into two faces in the same repeat, so it has no plastic work and no larger reconstruction. The faces are as the cut leaves them, and may keep part of the boundary. r²SCAN relaxed the faces on a coarser mesh, and their energy is on the bicrystal's. The values in PBEsol and RPBE are single points on r²SCAN's structures, scaled evenly to each method's own bulk volume. The bicrystal's mesh has 120 k-points, a Gaussian smearing of 0.15 eV is extrapolated to none, and the smooth cutoff's middle is 450 eV in r²SCAN, 450 eV in PBEsol and 450 eV in RPBE. The search for lower electronic states was on for these energies.", "search": "Potentials only proposed the structures. 1,633 trials, many with annealing, varied the grains' slide and the boundary's number of atoms, in repeats of up to 2 coincidence cells. Most ran on the learned potential NEP89, and the learned potential PET-MAD ranked the best. The first two searches, which were independent, ended on the same energy. r²SCAN relaxed 5 candidates, and this is the lowest that ended soundly, or the simplest within 0.003 J/m² plus 0.7% of it. The cut is the weakest that the potential found among 23 flat and wavy ones.", "lab_check": "This sort missed its lab check, of clean boundaries in metals. The median of three of our higher-energy boundaries stood for a polycrystal. The energies were measured hot, and ours are at 0 K. Works of separation are unchecked.", "our_tests": "These are of samples from all our crystals. Of 62 boundaries searched again, about three times as long and from other seeds, 4 fell by 3 to 5% in energy and no other by over 1%. In 30, grains 1.7 times as thick changed the energy by 1.3% on average (at most 6.5%), and the excess volume by 0.03 Å (10% of its mean). Relaxing 13 again, with no symmetry and the program's own tolerances and test for saddles, left 12 within 0.5%, while one grain of the other transformed. On six, VASP's r²SCAN was within 3% of our DFT code's in the work of separation, and in the energy within 4%, or 0.003 J/m² for a twin of 0.02.", "geometry": {"relation": "The upper grain is the lower one turned by 180° about the boundary's normal.", "disorientation_deg": 48.2, "lower_grain's_directions": {"x": "[11-2]", "y": "[021]"}, "r²SCAN_lattice_constants_A": [3.169, 3.169, 3.169], "in_series": ["symmetric tilt about [11-2], at 78.5° (the tilt angle, which is 0° on (1-10))"]}, "boundary_energy_J_m2": {"r²SCAN": 2.817, "PBEsol": 2.693, "RPBE": 2.504}, "work_of_separation_J_m2": {"r²SCAN": 5.22, "PBEsol": 5.41, "RPBE": 4.53}, "agreement": "The methods agree on the sign of the boundary's energy, and span 11% of r²SCAN's value. The methods agree on the sign of the work of separation, and span 17% of r²SCAN's value.", "r²SCAN_plain_faces": {"about": "r²SCAN relaxed the perfect crystal's slab, 14 Å thick or more and in its smallest repeat, at the flat cut on this plane that the potential found weakest. Where the grains' planes differ, it's the mean of their two slabs. The work to those faces is the work of that cleaving less the boundary's energy.", "work_of_cleaving_the_perfect_crystal_J_m2": 8.04, "work_of_separation_to_those_faces_J_m2": 5.22}, "r²SCAN_form": {"about": "A bond joins atoms within 3.83 Å. An atom is disturbed if its nearest shells, of twelve or more atoms, lie, as a root mean square, over a tenth of the shortest bond from their places in either grain. A hole's radius is the distance from its middle to the nearest nucleus. Counts are for one boundary.", "excess_volume_A3_per_A2": 0.34, "repeat_in_coincidence_cells": 1, "repeat's_area_A2": 27.5, "the_boundary's_plane_is": "no mirror or glide plane", "disturbed_atoms_per_nm2": 29.1, "net_bonds_missing_per_nm2": 10.9, "bonds_cut_in_separation_per_nm2": 54.5, "shortest_distances_A": {"bicrystal": {"W–W": 2.5}, "bulk": {"W–W": 2.74}}, "roomiest_hole's_radius_A": {"bicrystal": 2.23, "bulk": 1.77}}, "r²SCAN_sites": {"about": "The 10 most disturbed of the boundary's unlike sites, and then the bulk's.", "columns": ["element", "height_over_the_boundary_A", "in_each_repeat", "bonds", "shortest_bond_A", "mean_bond_A", "voronoi_volume_A3", "bader_charge_e"], "rows": [["W", 0.24, 1, 12, 2.57, 2.89, 16.6, -0.1], ["W", 0.49, 1, 15, 2.67, 3.11, 19.1, 0.12], ["W", -0.98, 1, 13, 2.5, 2.95, 16.4, -0.04], ["W", 1.45, 1, 13, 2.5, 2.95, 16.2, -0.07], ["W", -1.23, 1, 14, 2.68, 3.05, 18.2, 0.02], ["W", -2.02, 1, 13, 2.57, 2.93, 16.3, -0.04], ["W", 1.82, 1, 14, 2.61, 2.99, 16.9, 0.03], ["W", 2.46, 1, 13, 2.67, 2.91, 16.3, -0.06], ["W", -2.49, 1, 14, 2.61, 2.96, 16.5, 0.05], ["W", -3.1, 1, 13, 2.65, 2.9, 16.1, -0.06], ["W", "bulk", null, 14, 2.74, 2.93, 15.9, 0.0]]}, "r²SCAN_other_forms": [{"repeat_in_coincidence_cells": 2, "boundary_energy_J_m2": 2.898, "excess_volume_A3_per_A2": 0.32}, {"repeat_in_coincidence_cells": 1, "boundary_energy_J_m2": 2.971, "excess_volume_A3_per_A2": 0.33}], "r²SCAN_structure": {"about": "The relaxed bicrystal, in Cartesian Å. One boundary lies at z = 13.06, and the other at about 0.", "cell": [[3.881, 3.543, 0.0], [-3.881, 3.543, 0.0], [0.0, 0.0, 26.13]], "atoms": ["W -2.66 2.43 0.24", "W -0.03 3.13 0.49", "W 2.40 3.68 1.45", "W -2.77 4.51 1.82", "W -0.17 5.13 2.46", "W -1.45 2.35 3.02", "W 1.11 3.02 3.61", "W -0.15 0.21 4.20", "W -1.47 4.45 4.76", "W 1.13 5.16 5.34", "W -0.18 2.33 5.92", "W 2.41 3.03 6.49", "W -2.77 3.75 7.08", "W -0.18 4.45 7.65", "W -1.48 1.62 8.23", "W 1.12 2.33 8.81", "W -0.21 6.57 9.38", "W -1.46 3.77 9.96", "W 1.11 4.41 10.57", "W -0.16 1.68 11.04", "W 2.35 2.31 11.83", "W -2.84 2.99 12.09", "W 2.66 4.66 13.31", "W 0.03 3.96 13.55", "W -2.40 3.41 14.52", "W 2.77 2.58 14.89", "W 0.17 1.95 15.53", "W 1.45 4.74 16.09", "W -1.11 4.06 16.68", "W 0.15 6.88 17.27", "W 1.47 2.63 17.83", "W -1.13 1.92 18.40", "W 0.18 4.76 18.99", "W -2.41 4.05 19.55", "W 2.77 3.34 20.15", "W 0.18 2.63 20.71", "W 1.48 5.47 21.29", "W -1.12 4.75 21.87", "W 0.21 0.51 22.44", "W 1.46 3.32 23.03", "W -1.11 2.67 23.64", "W 0.16 5.41 24.11", "W -2.35 4.78 24.90", "W 2.84 4.10 25.15"]}, "run_times": ["search for the boundary's low forms, on the learned potential NEP89 (in LAMMPS) and the learned potential PET-MAD, 2 runs: 321 to 367 s each on 16 vCPUs (AMD EPYC).", "r²SCAN relaxation of the bulk, in our DFT code (1 atoms): 18 s on 16 vCPUs (AMD EPYC).", "r²SCAN relaxation of one form of the boundary, with single points of it and of the perfect crystal, in our DFT code, 5 runs (44 to 92 atoms): 310 to 452 s each on 16 vCPUs (AMD EPYC, AMD EPYC 9755).", "r²SCAN single points of the bicrystal and the perfect crystal, in our DFT code, 3 runs (44 to 92 atoms): 309 to 1,852 s each on 16 vCPUs (AMD EPYC, AMD EPYC 9755, Intel Xeon).", "search for the weakest cut, on the learned potential PET-MAD (44 atoms): 40 s on 16 vCPUs (Intel Xeon).", "r²SCAN relaxation and single point of the cleaved cell, in our DFT code, 2 runs (25 to 44 atoms): 610 to 1,628 s each on 16 vCPUs (AMD EPYC 9755, Intel Xeon).", "PBEsol relaxation of the bulk, in our DFT code (1 atoms): 13 s on 16 vCPUs (AMD EPYC).", "PBEsol single points of the bicrystal and the perfect crystal, in our DFT code (44 atoms): 556 s on 16 vCPUs (Intel Xeon).", "PBEsol single point of the cleaved cell, in our DFT code (44 atoms): 180 s on 16 vCPUs (AMD EPYC).", "RPBE relaxation of the bulk, in our DFT code (1 atoms): 14 s on 16 vCPUs (AMD EPYC).", "RPBE single points of the bicrystal and the perfect crystal, in our DFT code (44 atoms): 406 s on 16 vCPUs (AMD EPYC 9755).", "RPBE single point of the cleaved cell, in our DFT code (44 atoms): 495 s on 16 vCPUs (Intel Xeon).", "search for the perfect crystal's weakest flat cut, on the learned potential PET-MAD (25 atoms): 17 s on 8 vCPUs (AMD EPYC)."]}